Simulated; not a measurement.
{"formula": "CsBa2Mn2F11", "space_group": "I4/mmm", "property": "magnetic ordering temperature, exchange couplings and magnons", "method": {"name": "r²SCAN+U (U = 1.7 eV on Mn) fit to collinear orders' energies, with a classical Monte Carlo", "program": "The DFT code and UppASD 6.0.2", "known_error": "On oxides and fluorides with a U it was mostly too low, and came within a quarter of the measured ordering temperature for 7 of 9 in our first test but only 1 of 11 in a second, where it gave 0.1 to 2 times the measured one, and it was far too high for a ferromagnetic iodide."}, "notes": ["The couplings are from the energies of collinear orders, with the relaxed crystal held. 12 runs were made, in cells of up to 32 atoms. The k-meshes have 16 to 32 points.", "The magnons are from linear spin-wave theory without anisotropy.", "The Curie–Weiss temperature is much rougher than an ordering temperature, and can have the wrong sign where couplings compete.", "A coupling's neighbours are the number of such pairs that an atom of its first site has, on average.", "With the same couplings, quantum spins S would have mean-field and Curie–Weiss temperatures (S + 1)/S times as large as these classical ones.", "With a U the couplings and magnons may still be too strong. Classical spins order too low, which can hide that in the temperature.", "The remaining notes are on the crystal's structure and ground state.", "In our tests on five chlorides and bromides, the gap in r²SCAN with a U was up to 1.5 eV too narrow. We have tested no fluoride, whose gap may be several eV too narrow.", "r²SCAN+U can choose the wrong magnetic order, or give one to a crystal that really has none."], "structure": {"cell": {"a": 5.772, "c": 16.576}, "sites": [["Cs", "2a", 0, 0, 0], ["Ba", "4d", 0, 0.5, 0.25], ["Mn", "4e", 0, 0, 0.3781], ["F", "2b", 0, 0, 0.5], ["F", "4e", 0, 0, 0.2488], ["F", "16m", 0.2275, 0.2275, 0.3662]], "relaxed_in": "r²SCAN+U (U = 1.7 eV on Mn)", "starting_structure": "a calculated one, made by putting other elements into a structure from the Materials Project or the Crystallography Open Database and relaxing it with the learned potential PET-OMat"}, "values": {"neel_temperature_K": 4.0, "mean_field_temperature_K": 103, "curie_weiss_temperature_K": -98, "model_keeps_the_order": true, "magnon_bandwidth_meV": 4.7, "fastest_magnon_speed_km_per_s": 2.9, "slowest_magnon_speed_km_per_s": 0.87, "mean_spins_with_what_they_induce_μB": {"Mn": 4.0}, "chief_couplings": [{"pair": "Mn–Mn", "distance_Å": 4.04, "neighbours": 1, "spins": "opposed", "J_meV": -26.0}, {"pair": "Mn–Mn", "distance_Å": 5.77, "neighbours": 4, "spins": "parallel", "J_meV": -0.03}, {"pair": "Mn–Mn", "distance_Å": 5.89, "neighbours": 4, "spins": "parallel", "J_meV": 0.2}]}, "ground_state": {"method": "r²SCAN+U", "program": "dft", "energy_above_hull_meV_per_atom": 8, "magnetic_order": "antiferromagnetic"}, "notes_on_the_results": {"notes": ["They are fitted to E = −Σ J e·e over pairs of unit vectors, so a positive J favours parallel spins. There are 5 couplings, out to 8.2 Å, which take in those of longer bonds. Of the couplings, 2 are too small to tell from none, and taken as none. The fit misses the energies by 0.02 meV per spin, where those energies span 27 meV per spin.", "All of one atom's couplings add up to: Mn +26.7 meV. In such a sum each counts as positive where it favours this order. In the model, parallel spins lie 26 meV per spin above this order, with the structure held.", "In the model this order is stable against every small turn, so no spiral, canting or other order lies lower."]}, "run_times": {"this_property": ["r²SCAN+U single point, 8 runs (spin-polarised): from 15 s (16 atoms, 32 k-points) to 49 s (32 atoms, 16 k-points) on 4 vCPUs, summing to 3.4 min.", "r²SCAN+U single point, 4 runs (32 atoms, 25 k-points, spin-polarised): 15 to 43 s each on 16 vCPUs (Intel Xeon), summing to 91 s.", "UppASD, classical Heisenberg Monte Carlo temperature scan with the model's ground state and spin waves (4 spins and 18 couplings per cell, supercells of some thousands of spins): 19 s on 16 vCPUs (AMD EPYC).", "Together these used 43 vCPU-minutes."]}}